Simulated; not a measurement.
{"formula": "Hf4AlSnC2", "space_group": "P-6m2", "property": "relaxed structure and formation energy", "method": {"name": "r²SCAN", "program": "dft", "known_error": "On alloys and other crystals with few anions or none in our tests, it missed measured formation enthalpies by 0.05 eV per atom and volumes by 1.5% on average. Its competing phases and elements may have used any of our builds. Put on one zero, their energies agreed within 0.13 meV per atom in nine of ten, but about one magnetic run in fifty ended in another state."}, "notes": ["A learned potential took the relaxation's first steps, and DFT finished it. No distortion of lower symmetry was looked for, except any that an order of spins or orbitals brings, so the crystal may be unstable against one.", "The values with spin–orbit coupling rest on a further run, with no atom moved. All the others leave it out.", "The hull is built from a list of measured and predicted phases of these elements, in the same method. Most of those were relaxed by a learned potential and then loosely by DFT, which in a few left the potential's cell as it was.", "In our tests the cohesive energies of 22 transition metals missed by 0.4 eV per atom on average, and a compound carries its elements' errors in proportion.", "The states at the Fermi level are averaged over about 0.1 eV.", "A label such as Hf1 counts that element's sites, in the structure's order.", "Our list of phases has no other structure of this formula, so none was compared.", "r²SCAN puts grey tin, the reference for Sn, about 0.1 eV per atom too far below white tin, the metal (against the real difference in Mehl et al., arXiv:2010.07168). So a metal's formation energy can be about 0.1 eV too high for each Sn atom, as our fit to measured intermetallics also finds, with a wide scatter. That changes its energy above the hull only where elemental Sn is a competing phase."], "values": {"formation_energy_eV_per_atom": -0.805, "energy_above_hull_meV_per_atom": 25, "cohesive_energy_eV_per_atom": 6.75, "band_gap_eV": 0.0, "states_at_fermi_level_per_eV_per_atom": 0.31, "unenhanced_sommerfeld_coefficient_mJ_per_K2_per_mol_of_atoms": 0.72, "density_g_per_cm3": 10.84, "volume_Å3_per_atom": 16.92, "magnetic_order": "none", "formation_energy_with_spin_orbit_eV_per_atom": -0.807, "band_gap_with_spin_orbit_eV": 0.0, "states_at_fermi_level_with_spin_orbit_per_eV_per_atom": 0.31, "dimensions_of_bonding": 3, "is_polar": false, "nearest_neighbours_Å": {"Hf–C": 2.26, "Hf–Al": 2.99, "Hf–Sn": 3.06}, "neighbours": {"Hf1": "3 C at 2.26 Å, 3 Sn at 3.06 Å and 9 Hf (3 at 3.12 and 6 at 3.30 Å)", "Hf2": "3 C at 2.28 Å, 3 Al at 2.99 Å and 9 Hf (3 at 3.12 and 6 at 3.30 Å)", "Al": "6 Hf at 2.99 Å and 6 Al at 3.30 Å [anticuboctahedron]", "Sn": "6 Hf at 3.06 Å and 6 Sn at 3.30 Å [anticuboctahedron]", "C": "6 Hf (3 at 2.26 and 3 at 2.28 Å) [CHf₆ octahedron, angles 87 to 94°]"}, "lowest_mixture_of_other_formulas": [{"formula": "Hf3SnC2", "space_group": "P6_3/mmc", "share_of_atoms": 0.75, "formation_energy_eV_per_atom": -0.948, "structure_is_by_analogy": true}, {"formula": "Hf6Al7", "space_group": "R-3m", "share_of_atoms": 0.163, "formation_energy_eV_per_atom": -0.489, "structure_is_from": "Alexandria"}, {"formula": "Hf4Al3", "space_group": "P6/mmm", "share_of_atoms": 0.087, "formation_energy_eV_per_atom": -0.446, "structure_is_from": "the Materials Project"}], "energy_above_that_mixture_meV_per_atom": 25}, "structure": {"cell": {"a": 3.299, "c": 14.359}, "sites": [["Hf", "2g", 0, 0, 0.3329], ["Hf", "2h", "1/3", "2/3", 0.1608], ["Al", "1a", 0, 0, 0], ["Sn", "1d", "1/3", "2/3", 0.5], ["C", "2i", "2/3", "1/3", 0.2478]], "relaxed_in": "r²SCAN", "before_relaxation": {"source": "a calculated one from the Open Quantum Materials Database", "space_group": "P-6m2", "cell": {"a": 3.309, "c": 14.421}, "sites": [["Hf", "2g", 0, 0, 0.3324], ["Hf", "2h", "1/3", "2/3", 0.1612], ["Al", "1a", 0, 0, 0], ["Sn", "1d", "1/3", "2/3", 0.5], ["C", "2i", "2/3", "1/3", 0.2477]]}}, "notes_on_the_results": {"notes": ["Through its 3 C, each Hf shares edges with 3 Hf, and corners with 9 Hf (Hf–C–Hf 93 to 179°). That count leaves out Al and Sn.", "The formation energy is relative to hcp Hf, fcc Al, grey Sn and graphite.", "No lower state came from starting with parallel spins."]}, "run_times": {"relaxation_and_ground_state": ["The learned potential PET-MAD, first guess at the structure, which DFT may not use (8 atoms): 15 s on 4 vCPUs (AMD EPYC).", "r²SCAN single point, 5 runs (8 atoms): from 9 s (363 k-points, light settings) to 21 s (900 k-points) on 4 vCPUs, summing to 80 s.", "r²SCAN relaxation (8 atoms, 363 k-points, 5 steps): 21 s on 4 vCPUs (AMD EPYC).", "r²SCAN single point with band energies (8 atoms, 432 k-points, bands at 150 k-points): 32 s on 4 vCPUs (AMD EPYC).", "r²SCAN single point with density of states (8 atoms, 162 k-points, 1,296-point k-mesh for the density of states): 24 s on 4 vCPUs (AMD EPYC).", "r²SCAN+SOC single point with density of states (8 atoms, 162 k-points, 1,296-point k-mesh for the density of states): 18 s on 16 vCPUs (AMD EPYC).", "Together these used 16 vCPU-minutes."]}}